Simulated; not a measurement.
{"formula": "Pt3AuB", "space_group": "C2/m", "property": "electric field gradients and quadrupole couplings", "method": {"name": "r²SCAN", "program": "dft", "known_error": "These runs use's own PAW data, which differ from the ground state's."}, "notes": ["The gradients are for atoms at rest. Vzz is the tensor's principal value of largest size. A coupling is the size of eQVzz/h, for the isotope's tabulated quadrupole moment Q (Stone, IAEA, INDC(NDS)-0833, 2021). A site's number counts its element's sites in the structure's order.", "Spin–orbit coupling is left out, which can move the gradients at and beside Pt and Au. In our tests it moved some heavy elements' by next to nothing, and Bi's in Bi₂Se₃ by over half."], "caution": "Some of these results are doubtful; see the notes after them.", "values": {"sites": {"Pt1": {"Vzz_1e21_V_per_m2": -4.76, "asymmetry": 0.02}, "Pt2": {"Vzz_1e21_V_per_m2": -5.57, "asymmetry": 0.56}, "Au": {"Vzz_1e21_V_per_m2": 11.7, "asymmetry": 0.0, "Vzz_axis": "towards a neighbouring Au", "isotope": "197Au", "quadrupole_coupling_size_MHz": 155, "highest_NQR_line_MHz": 77.6}, "B": {"Vzz_1e21_V_per_m2": -0.37, "asymmetry": 0.29, "isotope": "11B", "quadrupole_coupling_size_MHz": 0.36, "highest_NQR_line_MHz": 0.183}}}, "structure": {"cell": {"a": 9.714, "b": 5.66, "c": 5.535, "beta": 107.2}, "sites": [["Pt", "4i", 0.0447, 0, 0.268], ["Pt", "8j", 0.2059, 0.2472, 0.7311], ["Au", "4i", 0.456, 0, 0.7331], ["B", "4i", 0.1687, 0, 0.0013]], "relaxed_in": "r²SCAN", "starting_structure": "a calculated one from the Alexandria database"}, "ground_state": {"method": "r²SCAN", "program": "dft", "energy_above_hull_meV_per_atom": 0, "magnetic_order": "none"}, "notes_on_the_results": {"notes": ["By Löwdin's projections in the DFT code, Au's d orbitals hold 9.72 electrons, and dxy + dx²−y² − (dxz + dyz)/2 − dz² is −0.04, with z along the axis of Vzz. These counts move charge from anions to cations, so they compare only between sites with like neighbours, and to about 0.03 electron. A positive imbalance makes Vzz more positive, but uneven p orbitals, which aren't counted, often outweigh it.", "The gradient at Pt1 and Pt2 is what is left of large parts that cancel.", "The gradient at Au is less sure than the known error says. Those of linear gold(I) were 11 to 38% too small, and those of square-planar gold(III) up to 1.9 mm/s off, most of all where the measured one is near zero.", "At Pt1, Pt2 and B, a coarser mesh of k-points may change the gradient by up to a quarter, or by 0.04 × 10²¹ V/m² where it is small.", "We haven't compared a gradient at Pt1 and Pt2 with measurement, so the known error doesn't cover it."]}, "run_times": {"this_property": ["r²SCAN single point with electric field gradients (10 atoms, 2,700 k-points): 1.8 min on 16 vCPUs (Intel Xeon).", "r²SCAN single point with electric field gradients on a coarser k-mesh as a check (10 atoms, 1,404 k-points): 3.8 min on 4 vCPUs (Intel Xeon).", "r²SCAN single point (10 atoms, 675 k-points): 18 s on 16 vCPUs (AMD EPYC).", "Together these used 49 vCPU-minutes."]}}